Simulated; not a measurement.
{"step": "CH3CH(CH3)NCHCNC(CH3)CH3* → CH3CH(CH3)NCHCNC(CH2)CH3* + H*", "face": "NiSi₂(111)", "about": "Part of a network of reactions for the thermal atomic layer deposition of NiSi2 on itself. The slab was cut from the crystal at rev-vdW-DF2's lattice (a = 5.437 Å), and is 10.9 Å thick, with its lowest 50% of atoms held and Si outermost. In rev-vdW-DF2 it had the lowest surface energy of 18 endings of 9 low-index faces that aren't polar, each in its smallest cell, at chemical potentials midway between those of the film's equilibria with its two neighbouring solids. In rev-vdW-DF2's tests of this slab with Cl, CO and an adatom, a finer k-mesh than the energies' moved an energy of adsorption by up to 0.02 eV (2.5%), a wider cell (where the site was the same) by 0.009 eV (1.1%), and more held layers by 0.01 eV (1.2%), where the percentages are of those energies' mean size.", "method": "Plane-wave PAW DFT in our DFT code. rev-vdW-DF2 made the structures and vibrations, from starts that learned potentials proposed, and r²SCAN+rVV10, optB88-vdW and RPBE are single points on those structures. optB88-vdW is close kin to rev-vdW-DF2, so their agreement shows little, and RPBE has no dispersion, so it binds large fragments too weakly. A star marks what is adsorbed. Each fragment is alone in its cell on a clean face, where a film that grows is crowded and rough. Energies are electronic, with no zero-point energy unless they say so. The slab is Ni48Si96, with its lowest 72 atoms held, in a cell of 1.54 nm² by 27.5 Å, with a dipole correction. Its k-mesh is 2×2 shifted for structures and 2×2 shifted for energies, which are extrapolated from a Gaussian smearing of 0.2 eV. Each energy had a search for lower electronic states. rev-vdW-DF2's also tested for a magnet, and the other methods have spin only where it found one. Wavenumbers are with the slab held still, so by the reduced mass the stretch of a bond to one of its atoms is too low, by up to about half where that atom is much the lighter. Reactants and products are each at their lowest found, and apart, from runs that aren't among those timed here. Atoms count as bonded within 1.22 times the sum of their covalent radii plus 0.1 Å, and hollows of different stacking aren't told apart.", "search": "The learned potential PET-MAD began 18 scans and 40 guesses with the bonds half made, and refined the lowest, which it also tried at 24 other places. Another learned potential climbed from 32 copies of the lowest tops. DFT tried 3 of the lowest paths, and a lower one may exist. Moves between sites and conformers are taken to be faster than the step. One calculator jumped between all these structures, which is the likely cause of any warning on its trajectory's energy.", "known_errors": ["Against 15 barriers of small molecules on Ru, Rh, Ir and NiAl, derived from measurements (three are those of functionals that match molecular beams, one of them RPBE), the mean absolute error was 0.41 eV (46% of the mean size) in rev-vdW-DF2, 0.50 (55%) in r²SCAN+rVV10, 0.35 (39%) in optB88-vdW and 0.16 (18%) in RPBE. On average rev-vdW-DF2 put the 7 from the gas 0.56 eV (77%) too low, the 5 splittings on the surface 0.29 eV (31%) too low and the 3 recombinations 0.28 eV (22%) too high. In rev-vdW-DF2, 29 differences between them of over 0.2 eV (0.87 on average) were 58% off, and 86% had the right sign. So rev-vdW-DF2 missed our pass mark (0.2 eV and 25%, with differences under 50% off and 85% right in sign). RPBE met it. Trends between faces are barely tested. No measured case had a halogen, a precursor or a large ligand, or was on Mo or a silicide.", "A random 162 steps were searched again on PET-MAD alone, about three times as hard and from another seed. In rev-vdW-DF2 its top was over 0.1 eV lower (about 14% of a typical barrier) in 24, and that much higher in 11. Only 10 of the lower ones were converged saddles that lead to the products, and those were at most 0.5 eV lower.", "As a test of the program alone, VASP made r²SCAN+rVV10 single points on the same structures for 1099 steps of smaller fragments without spin. Its barriers differed from our DFT code's by a mean 0.004 eV (0.6% of their mean size), and by at most 0.03."], "outcome": "The top is a saddle that was converged on DFT's forces, with a negative curvature along its mode. DFT relaxations from its two sides gave the structures before and after it. Those could stop at 0.05 eV/Å, so either may be a shelf and no true minimum.", "top_above_the_reactants_eV": {"rev-vdW-DF2": 0.8, "r²SCAN+rVV10": 0.8, "optB88-vdW": 0.8, "RPBE": 0.78, "range": "0.02 eV, 3% of their mean size (0.00 eV without RPBE)"}, "reaction_energy_eV": {"rev-vdW-DF2": -0.1, "r²SCAN+rVV10": -0.3, "optB88-vdW": -0.14, "RPBE": -0.14, "range": "0.20 eV, 118% of their mean size (0.20 eV without RPBE)", "signs": "agree"}, "rates": {"about": "By transition-state theory, at kT/h over the highest in free energy of the top and the two sides, with no tunnelling, diffusion or count of equivalent paths. Where two fragments meet, a constant is per site, and is to be multiplied by both coverages. The adsorbate's atoms vibrate harmonically on a rigid slab, with imaginary modes and those under 50 cm⁻¹ raised to that, which understates the entropy of what is loosely bound.", "°C": [200, 300, 400], "forward": {"rev-vdW-DF2_zero_point_change_to_the_top_eV": -0.16, "rev-vdW-DF2_prefactor_over_the_top_at_300_°C_per_s": "3.6e+13", "log10_rate_constant_per_s": {"rev-vdW-DF2": [6.6, 7.9, 8.8], "r²SCAN+rVV10": [6.6, 7.9, 8.8], "optB88-vdW": [6.6, 7.9, 8.8], "RPBE": [6.8, 8.0, 8.9], "range": [0.2, 0.1, 0.1], "range_without_RPBE": [0.0, 0.0, 0.0]}}, "backward": {"rev-vdW-DF2_zero_point_change_to_the_top_eV": -0.07, "rev-vdW-DF2_prefactor_over_the_top_at_300_°C_per_s": "1.9e+13", "log10_rate_constant_per_s": {"rev-vdW-DF2": [4.3, 5.9, 7.1], "r²SCAN+rVV10": [2.2, 4.1, 5.5], "optB88-vdW": [3.9, 5.6, 6.7], "RPBE": [4.0, 5.7, 6.9], "range": [2.1, 1.8, 1.6], "range_without_RPBE": [2.1, 1.8, 1.6]}}}, "in_rev-vdW-DF2": {"apart": {"CH3CH(CH3)NCHCNC(CH3)CH3*": "C to 1 Si; N to 1 Si (×2); C to 1 Ni and 1 Si", "CH3CH(CH3)NCHCNC(CH2)CH3*": "C to 1 Si; C to 1 Ni and 1 Si; N to 1 Si", "H*": "H to 1 Si"}, "along_the_path": {"before": {"eV_against_the_top_on_the_structures_mesh": -0.72, "parting_C6–H9_Å": 1.1, "bonded": "N to 1 Si (×2); C to 1 Ni and 1 Si"}, "top": {"eV_against_the_top_on_the_structures_mesh": 0.0, "parting_C6–H9_Å": 1.56, "bonded": "H to 1 Si; N to 1 Si (×2); C to 1 Ni and 1 Si"}, "after": {"eV_against_the_top_on_the_structures_mesh": -0.52, "parting_C6–H9_Å": 3.24, "bonded": "H to 1 Si; N to 1 Si (×2); C to 1 Ni and 1 Si"}}, "at_the_top": {"bonds_to_the_slab_Å": {"H9–Si(s)": [1.69], "N10–Si(s)": [1.86], "C11–Ni(s)": [2.04], "C11–Si(s)": [2.05], "N14–Si(s)": [1.81]}, "own_bonds_Å": {"C1–C5": 1.5, "C5–C6": 1.39, "C5–N10": 1.36, "N10–C11": 1.45, "C11–C12": 1.42, "C12–N14": 1.32, "N14–C15": 1.48, "C15–C17": 1.53, "C15–C21": 1.53}, "bader_charge_e": -1.82, "bader_charges_e": {"C1": 0.02, "C5": 0.45, "C6": -0.08, "N10": -1.4, "C11": -0.29, "C12": 0.54, "N14": -1.42, "C15": 0.33, "C17": 0.02, "C21": 0.02}, "work_function_eV": {"clean": 4.74, "with_it": 3.81}, "d_band_centre_of_the_bonded_atoms_when_clean_eV": -2.66, "largest_move_of_a_slab_atom_Å": 0.22, "wavenumbers_cm-1": "921i 52i 47 76 96 102 125 141 170 210 221 235 243 276 292 307 391 411 430 460 474 504 513 631 652 719 826 844 858 876 904 919 926 976 987 995 1021 1073 1080 1107 1114 1157 1205 1269 1292 1326 1348 1353 1366 1376 1383 1423 1428 1431 1433 1442 1450 1475 1519 2904 2929 2936 2940 2999 3004 3009 3011 3017 3021 3029 3048 3126", "structure_Å": "C1 0.00 0.00 3.44; H2 0.29 0.61 4.30; H3 -0.33 -0.98 3.81; H4 0.90 -0.17 2.83; C5 -1.04 0.72 2.62; C6 -1.14 2.10 2.74; H7 -0.71 2.58 3.62; H8 -1.95 2.64 2.25; H9 -0.11 2.40 1.61; N10 -1.64 0.07 1.60; C11 -1.35 -1.30 1.22; C12 -1.99 -2.24 2.08; H13 -2.11 -1.99 3.14; N14 -2.54 -3.37 1.65; C15 -3.06 -4.39 2.59; H16 -3.44 -5.20 1.94; C17 -4.23 -3.85 3.40; H18 -3.91 -3.05 4.09; H19 -4.67 -4.65 4.00; H20 -5.01 -3.45 2.74; C21 -1.94 -4.96 3.45; H22 -1.12 -5.33 2.82; H23 -2.32 -5.79 4.06; H24 -1.53 -4.19 4.13; Si(s) 0.46 2.36 0.03; Si(s) -2.69 0.52 0.13; Ni(s) -1.78 -1.51 -0.76; Si(s) 0.40 -1.51 0.16; Si(s) -2.83 -3.49 -0.14"}}, "notes": ["Whatever has over nine atoms other than H is in a wider cell than the rest. Each energy is taken against its own cell's clean slab."], "run_times": ["a search for a fragment's poses with the learned potential PET-MAD (168 atoms): 1,570 s on 16 vCPUs (Intel Xeon).", "a search for a step's saddles with the learned potential PET-MAD (168 atoms): 1,918 s on 16 vCPUs (AMD EPYC).", "rev-vdW-DF2 search for a saddle and its ends in our DFT code, with the learned potential PET-MAD choosing the steps (168 atoms): 1,951 s on 16 vCPUs (AMD EPYC).", "rev-vdW-DF2 relaxation of a slab in our DFT code (144 atoms): 56 s on 16 vCPUs (AMD EPYC).", "rev-vdW-DF2 single point on a slab in our DFT code, with a search for lower electronic states, 3 runs (144 to 168 atoms): 54 to 486 s each on 16 vCPUs (AMD EPYC).", "r²SCAN+rVV10 single point on a slab in our DFT code, with a search for lower electronic states, 2 runs (144 to 168 atoms): 441 to 687 s each on 16 vCPUs (Intel Xeon).", "optB88-vdW single point on a slab in our DFT code, with a search for lower electronic states, 2 runs (144 to 168 atoms): 44 to 55 s each on 16 vCPUs (AMD EPYC).", "RPBE single point on a slab in our DFT code, with a search for lower electronic states, 2 runs (144 to 168 atoms): 52 to 59 s each on 16 vCPUs (AMD EPYC, Intel Xeon).", "searches for saddles and their ends with a learned potential, and not DFT (168 atoms): 27 s on one shared H100.", "rev-vdW-DF2 force constants of an adsorbate by finite differences in our DFT code, 4 runs (168 atoms): 975 to 6,630 s each on 16 vCPUs (AMD EPYC, Intel Xeon)."]}